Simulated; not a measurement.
{"series": "Loss of Me-amd from MMe3(Me-amd) as a radical, in the gas", "what_changes": "the central atom, M", "about": "These values are gathered from the members' own records, and the series may have further members that aren't given here. A pair of members is compared in the methods that have both. The methods disagree on it if two put it in opposite orders, each by more than any stated margin, and it's otherwise too close to tell if one is within that margin. Signs are counted likewise. A percentage is null where the mean size is within the margin. Agreement between methods doesn't show that they're right.", "quantities": [{"quantity": "the reaction's enthalpy at 298 K, in kJ/mol", "methods_and_checks": ["Single points, in Gaussian bases, on PBE0-D3(BJ) structures, with shared vibrational and spin–orbit terms. CCSD(T) is in a triple-zeta basis, with MP2's correction to quadruple zeta. A member may never have been made. The check that follows covers only the members that are marked as within it. On 36 measured main-group bond enthalpies (nearly all to H, halogens or alkyls, and none of them to Ga or In), ωB97M-V is off by a mean of 10 kJ/mol (3.1%), and passes the marks that were set beforehand."], "members": [{"member": "SiMe3(Me-amd)", "note": "The DFT code warned of Me-amd in CCSD(T) (reference not lowest), so that method's value is less sure.", "ωB97M-V": 407.1, "PBE0-D3(BJ)": 377.1, "r²SCAN-D4": 363.1, "ωB97M(2)": 407.6, "CCSD(T)": 401.4}, {"member": "GeMe3(Me-amd)", "note": "The DFT code warned of Me-amd in CCSD(T) (reference not lowest), so that method's value is less sure.", "ωB97M-V": 328.5, "PBE0-D3(BJ)": 314.2, "r²SCAN-D4": 300.1, "ωB97M(2)": 339.0, "CCSD(T)": 336.0}, {"member": "SnMe3(Me-amd)", "note": "The DFT code warned of Me-amd in CCSD(T) (reference not lowest), so that method's value is less sure.", "ωB97M-V": 305.2, "PBE0-D3(BJ)": 291.0, "r²SCAN-D4": 279.8, "ωB97M(2)": 314.7, "CCSD(T)": 311.1}], "agreement": {"margin": 4.0, "all methods": {"on_each_member's_sign": {"agree": 3, "disagree": 0}, "on_each_pair's_order": {"agree": 3, "disagree": 0}}, "PBE0-D3(BJ) against ωB97M-V": {"on_each_member's_sign": {"agree": 3, "disagree": 0}, "on_each_pair's_order": {"agree": 3, "disagree": 0}, "mean_difference": -19.5, "mean_absolute_difference_as_percent_of_the_mean_size": 5.6, "mean_absolute_difference_in_changes_between_members_as_percent_of_their_mean_size": 15.5}, "r²SCAN-D4 against ωB97M-V": {"on_each_member's_sign": {"agree": 3, "disagree": 0}, "on_each_pair's_order": {"agree": 3, "disagree": 0}, "mean_difference": -32.6, "mean_absolute_difference_as_percent_of_the_mean_size": 9.4, "mean_absolute_difference_in_changes_between_members_as_percent_of_their_mean_size": 18.3}, "ωB97M(2) against ωB97M-V": {"on_each_member's_sign": {"agree": 3, "disagree": 0}, "on_each_pair's_order": {"agree": 3, "disagree": 0}, "mean_difference": 6.83, "mean_absolute_difference_as_percent_of_the_mean_size": 2.0, "mean_absolute_difference_in_changes_between_members_as_percent_of_their_mean_size": 9.8}, "CCSD(T) against ωB97M-V": {"on_each_member's_sign": {"agree": 3, "disagree": 0}, "on_each_pair's_order": {"agree": 3, "disagree": 0}, "mean_difference": 2.57, "mean_absolute_difference_as_percent_of_the_mean_size": 1.8, "mean_absolute_difference_in_changes_between_members_as_percent_of_their_mean_size": 13.0}}}]}